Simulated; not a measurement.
{"formula": "Y3ZrBi5", "space_group": "P6_3/mcm", "property": "electric field gradients and quadrupole couplings", "method": {"name": "r²SCAN+rVV10", "program": "dft", "known_error": "In our tests on 74 crystals, 83 quadrupole couplings of various elements lay typically 10% from the measured ones, and within 25% four times in five, though small ones can be far off."}, "notes": ["The gradients are for atoms at rest. Vzz is the tensor's principal value of largest size. A coupling is the size of eQVzz/h, for the isotope's tabulated quadrupole moment Q (Stone, IAEA, INDC(NDS)-0833, 2021, and for Bi arXiv:2503.19488). A site's number counts its element's sites in the structure's order. The gradients are calculated with harder PAW data than usual, which can change the gradients at elements other than Bi by about a tenth.", "Spin–orbit coupling is left out, which can move the gradients at and beside Bi. In our tests it moved some heavy elements' by next to nothing, and Bi's in Bi₂Se₃ by over half."], "caution": "Some of these results are doubtful; see the notes after them.", "values": {"sites": {"Y": {"Vzz_1e21_V_per_m2": 1.79, "asymmetry": 0.89}, "Zr": {"Vzz_1e21_V_per_m2": -7.43, "asymmetry": 0.0, "isotope": "91Zr", "quadrupole_coupling_size_MHz": 31.6, "highest_NQR_line_MHz": 9.48}, "Bi1": {"Vzz_1e21_V_per_m2": 62.1, "asymmetry": 0.0, "Vzz_axis": "along c (towards a neighbouring Bi)", "isotope": "209Bi", "quadrupole_coupling_size_MHz": 634, "highest_NQR_line_MHz": 106}, "Bi2": {"Vzz_1e21_V_per_m2": 11.8, "asymmetry": 0.88, "Vzz_axis": "along c", "isotope": "209Bi", "quadrupole_coupling_size_MHz": 121, "highest_NQR_line_MHz": 18.8}}}, "structure": {"cell": {"a": 9.51, "c": 6.379}, "sites": [["Y", "6g", 0.3804, 0, 0.25], ["Zr", "2b", 0, 0, 0], ["Bi", "4d", "1/3", "2/3", 0], ["Bi", "6g", 0.7301, 0, 0.25]], "relaxed_in": "r²SCAN+rVV10", "starting_structure": "a guess, made by putting other elements into another crystal's structure, and relaxing or resizing it with learned potentials"}, "ground_state": {"method": "r²SCAN+rVV10", "program": "dft", "energy_above_hull_meV_per_atom": 70, "magnetic_order": "none"}, "notes_on_the_results": {"notes": ["By Löwdin's projections, Bi1's p orbital along the axis of Vzz holds 0.98 electrons, and the two across it 1.29 each on average; Bi2's p orbital along the axis of Vzz holds 1.22 electrons, and the two across it 1.24 each on average. These counts move charge from anions to cations, so they compare only between sites with like neighbours, and to about 0.03 electron. In our tests such counts followed large changes of a gradient, but not always those of about 10%.", "At Y and Zr, a coarser mesh of k-points may change the gradient by up to a quarter, or by 0.04 × 10²¹ V/m² where it is small.", "Where the asymmetry is near 1, Vzz's sign and axis say little."]}, "run_times": {"this_property": ["r²SCAN+rVV10 single point with electric field gradients, 2 runs (18 atoms, 800 eV cutoff): 43 s (216 k-points) and 59 s (490 k-points) on 16 vCPUs (AMD EPYC).", "r²SCAN+rVV10 single point (18 atoms, 216 k-points): 22 s on 16 vCPUs (AMD EPYC).", "Together these used 33 vCPU-minutes."]}}